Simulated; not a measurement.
{"series": "Ta through sheets with no defect", "what_changes": "the sheet", "about": "These values are gathered from the members' own records, and the series may have further members that aren't given here. A pair of members is compared in the methods that have both. The methods disagree on it if two put it in opposite orders, each by more than any stated margin, and it's otherwise too close to tell if one is within that margin. Signs are counted likewise. A percentage is null where the mean size is within the margin. Agreement between methods doesn't show that they're right.", "quantities": [{"quantity": "the barrier for one neutral atom to pass through, from where it lands on the upper face (0 where it falls into the opening; a low one can hide a deep trap, as it leaves out the energy to get away), in eV"}, {"quantity": "the atom's binding energy in the deepest minimum that was found at the opening with the sheet's atoms in their places, from the free atom (positive where it binds), in eV", "methods_and_checks": ["Plane-wave PAW DFT in our DFT code, on a neutral, free-standing sheet. r²SCAN+rVV10 (in TaS₂ and NbS₂, rev-vdW-DF2) relaxed the minima and paths, which the learned potential PET-MAD-S 1.6 proposed, and the other functionals are single points at its structures. The barriers are unchecked, as we found no measured one for a metal's passage through a known opening. Against related measurements, mostly on supported sheets or bulk crystals, r²SCAN+rVV10 missed two of our marks. Taking a top under the free atom's energy plus 0.3 eV as passable, it gave 4 of 5 reported outcomes (3 of them inferred with DFT's help), but not the only one that was blocked, Au at bilayer silica. For K on graphene it gave a binding 46% (0.46 eV) stronger, and a height just over 7% lower, than those on graphite, against marks of 25% and 7%. It met our marks on 6 bond lengths in graphene's holes (1.2% off on average; 4 are EXAFS fits of N-doped carbon powders) and on adatoms' sites and magnetism (5 of 6 right, but not Co's site). The search can miss a lower path or minimum. A second one, with other random starts and twice the effort, moved 5 of 58 random cases' barriers by over 0.1 eV: one down by 0.4 eV (53%), and four up by 8 to 14%. Another learned potential led DFT to a barrier over 0.1 eV lower in 2 of 27 (by 4 to 5%), and to such a deeper minimum in 1 of 28 (by 7% of its binding). Cells about twice as large moved 10 barriers by 0.05 eV on average (1.5% of their mean, but 45% of the smallest), and their binding energies by up to 7%, though the cases that depend most on the k-mesh weren't among them. In 4 cases VASP, on the same structures, differed by up to 0.02 eV in the barrier (at most 8%) and up to 0.13 eV in the binding energy (29% of that one)."], "members": [{"member": "hexagonal bilayer SiO₂", "note": "In its deepest minimum the guest has opened a bond of the sheet, and pushed one O 2.0 Å from its site. That minimum still counts, as each atom keeps at least half of its bonds. Another proposed path gave no reliable top, and could be lower.", "r²SCAN+rVV10": 2.0, "HSE06+rVV10": 1.82, "rev-vdW-DF2": 2.11, "RPBE": 1.48}, {"member": "monolayer 1H-MoSe₂", "note": "In r²SCAN+rVV10 a minimum with an atom of the sheet out of its place lies 1.03 eV deeper. In its deepest minimum the guest has opened a bond of the sheet, and pushed one Mo 1.6 Å from its site. That minimum still counts, as each atom keeps at least half of its bonds. The top is a crossing of two electronic states, and not a smooth saddle. Other functionals would put that crossing elsewhere, so their single points there are probably too low.", "r²SCAN+rVV10": 4.24, "HSE06+rVV10": 4.95, "rev-vdW-DF2": 4.04, "RPBE": 2.95}, {"member": "monolayer 1H-MoS₂", "note": "In r²SCAN+rVV10 a minimum with an atom of the sheet out of its place lies 1.98 eV deeper.", "r²SCAN+rVV10": 3.36, "HSE06+rVV10": 3.42, "rev-vdW-DF2": 3.41, "RPBE": 2.53}, {"member": "monolayer 1H-MoTe₂", "note": "In its deepest minimum the guest has opened a bond of the sheet, and pushed one Mo 1.7 Å from its site. That minimum still counts, as each atom keeps at least half of its bonds. The top is a crossing of two electronic states, and not a smooth saddle. Other functionals would put that crossing elsewhere, so their single points there are probably too low.", "r²SCAN+rVV10": 6.43, "HSE06+rVV10": 7.08, "rev-vdW-DF2": 6.23, "RPBE": 5.27}, {"member": "monolayer 1H-NbS₂", "rev-vdW-DF2": 7.92, "r²SCAN+rVV10": 7.43, "RPBE": 6.98}, {"member": "monolayer 1H-TaS₂", "rev-vdW-DF2": 7.34, "r²SCAN+rVV10": 6.95, "RPBE": 6.38}, {"member": "monolayer 1H-WSe₂", "note": "In r²SCAN+rVV10 a minimum with an atom of the sheet out of its place lies 2.36 eV deeper.", "r²SCAN+rVV10": 2.63, "HSE06+rVV10": 2.59, "rev-vdW-DF2": 2.76, "RPBE": 1.9}, {"member": "monolayer 1H-WS₂", "note": "In r²SCAN+rVV10 a minimum with an atom of the sheet out of its place lies 1.98 eV deeper.", "r²SCAN+rVV10": 2.94, "HSE06+rVV10": 2.88, "rev-vdW-DF2": 3.01, "RPBE": 2.11}, {"member": "monolayer 1T-HfSe₂", "note": "The finer k-mesh moved r²SCAN+rVV10's binding energy from 5.39 to 4.80 eV, so it probably depends on the cell's size too.", "r²SCAN+rVV10": 4.8, "HSE06+rVV10": 4.77, "rev-vdW-DF2": 5.2, "RPBE": 4.39}, {"member": "monolayer 1T-HfS₂", "note": "The finer k-mesh moved r²SCAN+rVV10's binding energy from 5.62 to 5.16 eV, so it probably depends on the cell's size too. The finer k-mesh moved r²SCAN+rVV10's barrier from 2.45 to 2.78 eV, so it probably depends on the cell's size too.", "r²SCAN+rVV10": 5.16, "HSE06+rVV10": 5.09, "rev-vdW-DF2": 5.51, "RPBE": 4.68}, {"member": "monolayer 1T-PtSe₂", "note": "In its deepest minimum the guest has taken the site of one Pt, which it has pushed 1.9 Å away. That minimum still counts, as that atom keeps at least half of its bonds. The finer k-mesh moved r²SCAN+rVV10's binding energy from 7.74 to 7.39 eV, so it probably depends on the cell's size too. On that mesh the guest leaves a band partly filled, which at this coverage costs an energy that a lone atom wouldn't pay.", "r²SCAN+rVV10": 7.39, "HSE06+rVV10": 7.23, "rev-vdW-DF2": 7.39, "RPBE": 6.65}, {"member": "monolayer 1T-PtS₂", "note": "In its deepest minimum the guest has taken the site of one Pt, which it has pushed 2.0 Å away. That minimum still counts, as that atom keeps at least half of its bonds. The finer k-mesh moved r²SCAN+rVV10's binding energy from 8.27 to 7.93 eV, so it probably depends on the cell's size too. On that mesh the guest leaves a band partly filled, which at this coverage costs an energy that a lone atom wouldn't pay.", "r²SCAN+rVV10": 7.93, "HSE06+rVV10": 7.7, "rev-vdW-DF2": 7.9, "RPBE": 7.13}, {"member": "monolayer 1T-SnS₂", "note": "In r²SCAN+rVV10 a minimum with an atom of the sheet out of its place lies 2.6 eV deeper. The finer k-mesh moved r²SCAN+rVV10's barrier from 1.42 to 1.99 eV, so it probably depends on the cell's size too.", "r²SCAN+rVV10": 7.06, "HSE06+rVV10": 6.99, "rev-vdW-DF2": 7.42, "RPBE": 6.58}, {"member": "monolayer 1T-TiS₂", "note": "In r²SCAN+rVV10 a minimum with an atom of the sheet out of its place lies 0.24 eV deeper.", "r²SCAN+rVV10": 7.53, "HSE06+rVV10": 7.23, "rev-vdW-DF2": 7.63, "RPBE": 6.93}, {"member": "monolayer 1T-ZrS₂", "note": "The finer k-mesh moved r²SCAN+rVV10's binding energy from 6.21 to 5.79 eV, so it probably depends on the cell's size too.", "r²SCAN+rVV10": 5.79, "HSE06+rVV10": 5.67, "rev-vdW-DF2": 6.09, "RPBE": 5.33}, {"member": "monolayer GaS", "note": "In r²SCAN+rVV10 a minimum with an atom of the sheet out of its place lies 0.42 eV deeper.", "r²SCAN+rVV10": 4.07, "HSE06+rVV10": 4.03, "rev-vdW-DF2": 4.19, "RPBE": 3.51}, {"member": "monolayer GaSe", "note": "In r²SCAN+rVV10 a minimum with an atom of the sheet out of its place lies 0.29 eV deeper.", "r²SCAN+rVV10": 4.55, "HSE06+rVV10": 4.52, "rev-vdW-DF2": 4.66, "RPBE": 3.99}, {"member": "monolayer InSe", "note": "In r²SCAN+rVV10 a minimum with an atom of the sheet out of its place lies 0.17 eV deeper. At the landing from above the guest has pulled one of the sheet's atoms from its place, so the opening has changed.", "r²SCAN+rVV10": 4.52, "HSE06+rVV10": 4.34, "rev-vdW-DF2": 4.87, "RPBE": 4.3}, {"member": "monolayer h-BN", "r²SCAN+rVV10": 0.8, "HSE06+rVV10": 0.68, "rev-vdW-DF2": 0.67, "RPBE": 0.1}], "agreement": {"margin": 0.1, "all methods": {"on_each_member's_sign": {"agree": 18, "disagree": 0, "too_close_to_tell": 1}, "on_each_pair's_order": {"agree": 156, "disagree": 5, "too_close_to_tell": 10}}, "rev-vdW-DF2 against r²SCAN+rVV10": {"on_each_member's_sign": {"agree": 19, "disagree": 0}, "on_each_pair's_order": {"agree": 163, "disagree": 1, "too_close_to_tell": 7}, "mean_difference": 0.146, "mean_absolute_difference_as_percent_of_the_mean_size": 4.1, "mean_absolute_difference_in_changes_between_members_as_percent_of_their_mean_size": 9.9}, "RPBE against r²SCAN+rVV10": {"on_each_member's_sign": {"agree": 18, "disagree": 0, "too_close_to_tell": 1}, "on_each_pair's_order": {"agree": 164, "disagree": 1, "too_close_to_tell": 6}, "mean_difference": -0.652, "mean_absolute_difference_as_percent_of_the_mean_size": 13.0, "mean_absolute_difference_in_changes_between_members_as_percent_of_their_mean_size": 11.6}, "HSE06+rVV10 against r²SCAN+rVV10": {"on_each_member's_sign": {"agree": 17, "disagree": 0}, "on_each_pair's_order": {"agree": 130}, "mean_difference": -0.0124, "mean_absolute_difference_as_percent_of_the_mean_size": 3.8, "mean_absolute_difference_in_changes_between_members_as_percent_of_their_mean_size": 10.6}}}]}